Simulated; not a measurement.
{"formula": "Zn2NF", "space_group": "I-42d", "property": "piezoelectric response", "method": {"name": "r²SCAN, from the Berry phases and stresses of strained cells, the Born charges and the vibrations at Γ, at 0 K", "program": "dft", "known_error": "In our tests of r²SCAN on three crystals like wurtzite, d₃₃ was 2 to 20% from the measured one, and a soft crystal's coefficients, or those whose electrons' and atoms' parts largely cancel, can be much further off."}, "notes": ["The coefficients are the independent ones of one domain, in Voigt's notation, with x along a and y in the plane of a and b. e is for a held strain, and d for a free crystal. Both change sign in the inverted crystal.", "The remaining notes are on the crystal's structure and ground state.", "The gap in r²SCAN is typically 20 to 30% too narrow, by our tests."], "caution": "Some of these results are doubtful; see the notes after them.", "values": {"largest_longitudinal_e_C_per_m2": 0.12, "largest_longitudinal_d_pC_per_N": 1.4, "largest_shear_d_pC_per_N": 3.5, "size_of_hydrostatic_d_pC_per_N": 0.0, "largest_longitudinal_g_mV_m_per_N": 10.6, "largest_thickness_coupling_k2_percent": 0.1, "largest_shear_thickness_coupling_k2_percent": 0.2, "largest_clamped_film_e31f_C_per_m2": 0.14, "largest_harvesting_figure_GPa": 0.19, "e_C_per_m2": {"e14": 0.08, "e36": 0.14}, "d_pC_per_N": {"d14": 2.0, "d36": 3.5}, "elastic_constants_GPa": {"C11": 93.7, "C12": 90.7, "C13": 87.1, "C33": 159, "C44": 41.7, "C66": 41.7}}, "structure": {"cell": {"a": 4.636, "c": 9.806}, "sites": [["Zn", "8d", 0.1866, 0.25, 0.125], ["N", "4a", 0, 0, 0], ["F", "4b", 0, 0, 0.5]], "relaxed_in": "r²SCAN", "starting_structure": "a calculated one from the Alexandria database"}, "ground_state": {"method": "r²SCAN", "program": "dft", "energy_above_hull_meV_per_atom": 29, "magnetic_order": "none"}, "notes_on_the_results": {"notes": ["The longitudinal e is largest in size along (x, y, z) = (0.58, 0.58, 0.58), at +0.12 C/m². Of that, +0.66 comes from the electrons with the atoms held, and −0.54 from the atoms' shifts, to which the vibration at 563 cm⁻¹ (92% N, by kinetic energy) gives −0.34.", "A plate's most nearly longitudinal thickness vibration has a coupling k² of up to 0.1%, with the plate's normal along (x, y, z) = (0.59, 0.59, 0.56). Along it, the static permittivity with the cell held is 15.6, and the stiffness against stretching is 152 GPa. A shear thickness vibration's k² is up to 0.2%, with the normal along (x, y, z) = (0.68, 0.00, 0.73). Its motion is along (x, y, z) = (0.00, 1.00, 0.00), with an e of 0.11 C/m² in size and a stiffness at zero field of 41.7 GPa. The static permittivity along that normal is 14.6.", "In a film that its substrate holds in the plane, the transverse coefficient e₃₁,f, which is the charge on its faces for a stretch in the plane, is up to 0.14 C/m² in size, with the film's normal along c. With that normal, e₃₁,f is −0.14 C/m² for a stretch along (x, y, z) = (0.71, −0.71, 0.00), against +0.14 for one across that. Of the −0.14, −0.50 comes from the electrons with the atoms held, and +0.36 from the atoms' shifts, to which the vibration at 694 cm⁻¹ (85% N and 15% Zn, by kinetic energy) gives +0.46. The harvesting figure e₃₁,f²/ε is up to 0.19 GPa, with the normal along c, where the film's relative permittivity is 12.7.", "In size, the largest longitudinal d is 1.4 pC/N, along (x, y, z) = (0.58, 0.58, 0.58). The largest voltage coefficient g of a plate with electrodes on its faces, which is d over the free crystal's permittivity, both along its normal, is 10.6 mV m/N, along (x, y, z) = (0.56, 0.56, 0.61). The largest shear coefficient of any cut is 3.5 pC/N in size, with the field along c, and the shear in the plane normal to the field. The crystal isn't polar, so an equal pressure on all sides gives no polarisation.", "The electrons' and the atoms' parts largely cancel, so e and the figures that follow from it are rough.", "The remaining notes are on the crystal's structure and ground state.", "The crystal lies 29 meV per atom above another structure of this formula, one from our own calculations in space group Pbam."]}, "run_times": {"this_property": ["r²SCAN DFPT Γ-point phonons, permittivity and Born charges with their ground state (8 atoms, 200 k-points, further k-points of its own for the field's response): 34 s on 16 vCPUs (Intel Xeon).", "r²SCAN single point with Berry-phase polarisation, 5 runs (8 atoms, 7×7×7 k-mesh): 11 to 26 s each on 4 vCPUs (Intel Xeon), summing to 90 s.", "Together these used 15 vCPU-minutes."]}}